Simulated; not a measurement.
{"formula": "V6IrAs", "space_group": "Pm-3", "property": "Bader charges", "method": {"name": "r²SCAN, with Bader's analysis of the density", "program": "our DFT code", "known_error": "In our tests on over 100 crystals, our DFT code's and VASP's mean charges of an element differed by 0.01 e in the median, and by about 0.3 e at most, in perchlorates, where our DFT code's match a calculation with all the electrons."}, "notes": ["A Bader charge is not an oxidation state: in a salt it's usually smaller, and in an alloy it also counts how the atoms share the space.", "Our own script averages the atoms' charges, and gives any maximum of the density on a bond between two like atoms of a non-metal or metalloid to those atoms.", "Electrons between the atoms, as in an electride, count as an atom's unless the density has a maximum there.", "The values leave out spin–orbit coupling."], "structure": {"cell": {"a": 4.744}, "sites": [["V", "6f", 0.249, 0, 0.5], ["Ir", "1a", 0, 0, 0], ["As", "1b", 0.5, 0.5, 0.5]], "relaxed_in": "r²SCAN", "starting_structure": "a calculated one, made by putting other elements into a structure from the Materials Project or the Crystallography Open Database and relaxing it with the learned potential PET-OMat"}, "values": {"mean_charges_e": {"V": 0.66, "Ir": -2.46, "As": -1.51}, "mean_basin_volumes_Å3": {"V": 10.9, "Ir": 22.5, "As": 19.0}}, "ground_state": {"method": "r²SCAN", "program": "our DFT code", "energy_above_hull_meV_per_atom": 56, "magnetic_order": "none"}, "run_times": {"this_property": ["Our DFT code, r²SCAN single point with Bader charges (8 atoms, 864 k-points): 25 s on 4 vCPUs (AMD EPYC)."]}}